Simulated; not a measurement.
{"formula": "CsBiF6", "space_group": "R-3", "property": "point defect", "of": {"defect": "V on Bi's site"}, "method": {"name": "r²SCAN supercell at one k-point, searched from several starting structures in PBEsol, corrected for its size, and set against HSE06's band edges", "program": "VASP 6.6.1, with our DFT code for the band edges and the permittivity, and pydefect 0.10.1 for the correction", "known_error": "Twenty-nine levels of Ti to Cu, nearly all in tetrahedral semiconductors, were 0.2 eV from measured ones on average, but both in gaps of over 3.5 eV were 0.8 too high; formation energies were 0.5 eV off for Schottky and Frenkel pairs, nearly all in halides, and a like calculation of neutral oxygen vacancies was 0.8 eV off."}, "notes": ["Charges from +2 to −4 were calculated, in a supercell of 48 atoms whose images lie 9.6 Å apart. There, at one mean-value k-point, away from Γ, VASP relaxed 31 defect structures with PBEsol, and then, with r²SCAN, the best at each charge that the defect held. A relaxation stops, often at its first step in the second functional, once it is predicted to gain under 4 meV more in the first or 8 meV in the second, and that gain is counted. One that runs out of steps may have up to 50 meV left. The size correction (after Kumagai and Oba) uses a static permittivity of 5.0 to 5.3 by axis.", "An electron that might trap itself beside it wasn't sought. Only the nearest neighbours are listed, so longer bonds may be left out.", "The remaining notes are on the crystal's structure and ground state.", "The gap of a halide in r²SCAN is typically 25 to 35% too narrow, by our tests."], "caution": "Some of these results are doubtful; see the notes after them.", "values": {"stable_charges": null, "transition_levels": null}, "structure": {"cell": {"a": 7.975, "c": 8.173}, "sites": [["Cs", "3a", 0, 0, 0], ["Bi", "3b", 0, 0, 0.5], ["F", "18f", 0.0503, 0.2229, 0.6456]], "relaxed_in": "r²SCAN", "starting_structure": "a measured one from the Crystallography Open Database"}, "ground_state": {"method": "r²SCAN", "program": "our DFT code", "energy_above_hull_meV_per_atom": 0, "magnetic_order": "none"}, "notes_on_the_results": {"notes": ["The band edges are HSE06's, by our DFT code, 5.4 eV apart. Aligned by the mean electrostatic potential, HSE06's valence-band top lies 1.10 eV below r²SCAN's, and its conduction-band bottom 0.41 eV above r²SCAN's, whose gap is 3.89 eV with the supercell's settings. These values leave out spin–orbit coupling, which widens the ground state's gap by 0.02 eV. Unless it is said below, a deep level stays put while those edges move, so its depth changes by that edge's shift.", "The defect's levels aren't settled, since at a charge of +2 the whole cell rearranged. Started from the same rearrangement, the perfect supercell gains nothing that matters in PBEsol, so the rearrangement is the defect's own, and reaches too far for this cell.", "The study goes on without counting those runs of the defect, so none of the numbers below is settled. That leaves no calculated state at a charge of +2, though one there may be stable. It may lie far lower, so any formation energy below may be far too high, and any charge beyond those that were calculated is a guess. As the Fermi level rises through the gap, the defect's charge goes from +1 to 0, then −2, then −3, then −4. (+1/0) lies 2.10 eV above the valence-band top and 3.29 eV below the conduction-band bottom: its hole traps itself on a single F (one with 2 Cs and 1 V neighbours). That comes from the closed shell's own orbital, counted from the band edge, which avoids the self-interaction that spreads such a carrier. This level moves with that edge, so HSE06's shift is no part of its depth. This study doesn't try the perfect crystal, which may trap a hole as deeply by itself. (0/−2) lies 4.95 eV above the valence-band top and 0.45 eV below the conduction-band bottom. It takes more than one electron at once, and there the charge −1 lies 0.41 eV higher. But the electron at −1 is taken to move with the conduction-band bottom, and those at −2 aren't, in much the same structure, so a negative U isn't shown. (−2/−3) lies 5.16 eV above the valence-band top and 0.24 eV below the conduction-band bottom. (−3/−4) lies 5.17 eV above the valence-band top and 0.22 eV below the conduction-band bottom. But one of the defect's orbitals is on the border between those that move with their band edge and those that don't, which leaves its level (−2/−3) unsettled.", "At a charge of 0, it has 6 F at 1.79 Å, where Bi had 6 F at 2.01 Å. At a charge of −2, with two unpaired electrons, it has 6 F at 1.79 Å, where Bi had 6 F at 2.01 Å. At a charge of −3, with one unpaired electron, it has 6 F at 1.79 Å, where Bi had 6 F at 2.01 Å. At a charge of −4, with two unpaired electrons, it has 6 F at 1.80 Å, where Bi had 6 F at 2.01 Å. At a charge of +1 the defect has the trapped hole. 94% of its orbital is on one F. The F's bond to V, of 1.79 Å, lengthens by 0.41 Å, and its 2 bonds to Cs, of 3.29 Å, change by between −0.08 and +0.12 Å.", "Formation energy, not settled: 0.11 eV with the Fermi level in mid-gap (−1.99 eV at the valence-band top and −1.25 eV at the conduction-band bottom), under the conditions of growth that favour the defect most, with chemical potentials, counted from the elements at 0 K, of −13.33 eV for V and −7.73 eV for Bi, in equilibrium with solid CsVF₆ (structure by analogy). Where the energy is below zero, the defect would form until it had moved the Fermi level.", "At a charge of +1 the defect can capture an electron from the conduction-band bottom, which frees 3.29 eV. Its luminescence isn't settled, since its levels aren't, so these numbers are only for information. The atoms then move, by 6.0 amu^½ Å in mass-weighted distance, and give 1.96 eV to phonons, so the emission peaks at 1.33 eV. Of that relaxation, 0.50 eV is the correction for the cell's size, mostly for the ions' polarisation beyond it. The motion and its forces are only those within the cell. By the forces that set off that motion, the phonons' mean energy is 43 meV, and so the Huang–Rhys factor is 46. That makes the band 0.68 eV wide at half its height in the cold, and 0.83 eV at 300 K. The two states' parabolas cross 0.23 eV up, which is the classical barrier to capture without light. Any error in HSE06's gap passes into these energies.", "At a charge of +2 and −4 at least one starting structure didn't settle, or rearranged the whole cell, and is left out. Where V has a partly filled d or f shell, its levels are less sure, since r²SCAN misplaces such a shell. The spin isn't settled, since with three unpaired electrons the charge of −3 lies only about 0.11 eV higher than with one; and with four unpaired electrons the charge of −4 lies only about 0.12 eV higher than with two. That near the conduction-band bottom, and at so high a charge, (−2/−3) and (−3/−4) may not lie in the gap at all, given the error of the correction for the cell's size.", "These further numbers aren't settled. A state at a charge of +2 isn't counted, since the whole cell rearranged. If it is counted, then by r²SCAN's own states, at +2, +1, 0, −1, −2, −3 and −4, without the trapped one, (+2/0) lies 0.71 eV above the valence-band top."]}, "run_times": {"this_property": ["Our DFT code, r²SCAN single point (8 atoms, 81 k-points): 3 s on 4 vCPUs (AMD EPYC 9R45).", "Our DFT code, HSE06 single point with band energies (8 atoms, 54 k-points, bands at 1 k-point): 17 s on 16 vCPUs (Intel Xeon).", "Our DFT code, r²SCAN single point with band energies (8 atoms, 128 k-points, bands at 4 k-points): 7 s on 4 vCPUs (Intel Xeon).", "Our DFT code, r²SCAN DFPT Γ-point phonons, permittivity and Born charges with their ground state (8 atoms, 81 k-points, further k-points of its own for the field's response): 14 s on 16 vCPUs (AMD EPYC).", "pydefect, finite-size charge corrections, 41 runs: 2 to 3 s each on 4 vCPUs, summing to 93 s.", "Its runs, timed or not, include those on the perfect crystal, and any on an element, but not those behind its hull of competing phases."]}}